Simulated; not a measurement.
{"material": "Au(001) on TeO₂(100) (paratellurite structure)", "family": "metal films on oxides and halides", "design": {"metal": "Au(001)", "substrate": "TeO2(100)"}, "interface": "Au(001) on TeO₂(100) (paratellurite structure)", "metal_structure": "fcc", "model": "A clean film on a clean face, at 0 K. It is strained to a common cell with at least six of its atoms to a layer, and never to a smaller one or a multiple of that, even where the two lattices match, so it usually meets the face at many different sites. The work of adhesion is the work to part them, or twice the metal's surface energy if that is less. The contact angle follows from it by the Young–Dupré equation.", "method": "r²SCAN+rVV10 with PAW at 450 eV, in the DFT code. The learned potential PET-MAD searched for the face's reconstruction and the film's placing, and DFT relaxed the lowest that it found, with the ceramic's lower half held and the film's outer layers rigid. There is no dipole correction. Each material's crystal and surface energy, and an insulator's band edges, were calculated once beforehand, and aren't among this design's timed runs.", "check_against_measurements": {"summary": "The work of adhesion was compared with published wetting, mostly read at second hand (Harding 1970, Ogino 1973, Li 1992, Gladkikh 2015, and others). Nearly all is of liquid drops, whose works were divided by 0.78, the median ratio of the liquids' measured tensions to the calculated surface energies. On 46 pairs, changes were 0.73 J/m² off, against 0.84 for predicting none, but changes of substrate alone were no better than predicting none, and Fe, Co and Ni on silica came out about 1 J/m² too low. So the least change is supported only for a change of metal. A single contact angle, fitted to all pairs, does better, at 0.60. Pairs that reacted in the laboratory were left out, though some are allowed here, such as Ti on MgO. The angle was not scored, and the height and the barrier are unchecked. Three pairs that were found later, on Y₂O₃ and BaTiO₃, were missed by 0.4 to 0.6 J/m², and leave those figures nearly as they are. Only 16 of the listed crystals were compared, so the rest are unchecked, as are films of Sb, Bi and compounds.", "properties": {"work of adhesion": {"bar": "missed, with an error in a change of 0.73 J/m² where at most 0.45 was allowed, and 73% of signs right where 80% were needed", "least_change_taken_as_resolved": "0.8 J/m²"}}, "failed": {"a work of adhesion's change between two substrates": "an error in a change of 0.68 J/m², against a bar of 0.45 and 0.60 for predicting no change"}}, "work_of_adhesion_J_per_m2": 0.44, "work_to_part_J_per_m2": 0.44, "work_to_part_before_sides_relax_J_per_m2": 0.48, "work_to_part_by_PET_MAD_J_per_m2": 0.17, "given_back_as_sides_relax_J_per_m2": {"film": 0.01, "ceramic": 0.03}, "contact_angle_degrees": 133, "metal_surface_energy_J_per_m2": 1.39, "ceramic_surface_energy_mean_of_both_faces_J_per_m2": 0.66, "first_layer_above_highest_ceramic_atom_angstrom": 2.51, "first_layer_to_nearest_ceramic_atom": {"Au–Te": {"least_angstrom": 2.75, "mean_angstrom": 3.62, "film_atoms": 13, "film_atoms_near_the_least": 4, "near_means_within_angstrom": 0.35}, "Au–O": {"least_angstrom": 2.69, "mean_angstrom": 3.36, "film_atoms": 13, "film_atoms_near_the_least": 3, "near_means_within_angstrom": 0.35}}, "in_the_top_angstrom_of_a_cell_of_the_bare_face": "1 Te and 3 O", "area_angstrom2": 109.6, "film_principal_strains": [0.0294, -0.0258], "angle_as_laid_between_film_shortest_in_plane_bond_and_face_shortest_repeat_degrees": 38.5, "k_mesh": [3, 2, 1], "electron_barrier_with_HSE06_edges_eV": 2.05, "ceramic_HSE06_gap_on_its_mesh_eV": 4.25, "barrier_range_over_the_middle_atoms_eV": 0.36, "barrier_definition": "The bulk's HSE06 conduction edge, lined up on the electrostatic potential at the slab's middle atoms, less the slab's r²SCAN+rVV10 Fermi level. The range is the span of those atoms' line-ups. That span is between single sites of a thin, relaxed slab, and isn't the mean's error. In 173 test designs the innermost atoms alone moved the mean by at most about 0.25 eV.", "bulk_HSE06_and_r2SCAN_edges_seconds_on_16_CPUs": 32, "crystals": ["TeO₂ is indexed in P41212, with a = 4.788 Å, c = 7.630 Å, as DFT relaxed it. It started from the Crystallography Open Database's entry 1530871, which PET-MAD relaxed first."], "structure_relaxed_by_PET_MAD": {"cell_angstrom": [[4.788, 7.63, 0.0], [-9.575, 7.63, 0.0], [0.0, 0.0, 28.853]], "elements": ["Te", "Te", "Te", "O", "O", "O", "O", "O", "O", "O", "O", "O", "O", "O", "O", "Te", "Te", "Te", "Te", "Te", "Te", "O", "O", "O", "O", "O", "O", "O", "O", "O", "O", "O", "O", "Te", "Te", "Te", "Te", "Te", "Te", "O", "O", "O", "O", "O", "O", "O", "O", "O", "O", "O", "O", "Te", "Te", "Te", "Te", "Te", "Te", "O", "O", "O", "O", "O", "O", "O", "O", "O", "O", "O", "O", "Te", "Te", "Te", "Au", "Au", "Au", "Au", "Au", "Au", "Au", "Au", "Au", "Au", "Au", "Au", "Au", "Au", "Au", "Au", "Au", "Au", "Au", "Au", "Au", "Au", "Au", "Au", "Au", "Au", "Au", "Au", "Au", "Au", "Au", "Au", "Au", "Au", "Au", "Au", "Au", "Au", "Au", "Au", "Au", "Au", "Au", "Au", "Au", "Au", "Au", "Au", "Au", "Au", "Au", "Au"], "positions_angstrom": [[-2.52, 13.245, 5.5], [2.268, 5.615, 5.5], [-2.52, 5.615, 5.5], [-3.99, 12.123, 5.656], [0.797, 4.493, 5.656], [-3.99, 4.493, 5.656], [-0.762, 9.897, 6.436], [-5.55, 9.897, 6.436], [-0.762, 2.267, 6.436], [-7.94, 7.189, 6.24], [1.636, 7.189, 6.24], [-3.152, 7.189, 6.24], [-6.291, 5.097, 7.035], [-6.291, 12.727, 7.035], [-1.504, 5.097, 7.035], [-0.168, 11.277, 7.432], [-4.956, 11.277, 7.432], [-0.168, 3.647, 7.432], [-4.69, 7.7, 7.74], [-9.478, 7.7, 7.74], [0.097, 7.7, 7.74], [-3.539, 9.084, 8.291], [-8.326, 9.084, 8.291], [1.249, 9.084, 8.291], [-1.657, 10.963, 8.88], [-6.445, 10.963, 8.88], [-1.657, 3.333, 8.88], [-4.062, 13.876, 8.774], [0.726, 6.246, 8.774], [-4.062, 6.246, 8.774], [-1.153, 8.119, 9.389], [-5.94, 8.119, 9.389], [3.635, 8.119, 9.389], [-2.279, 9.538, 9.929], [-7.066, 9.538, 9.929], [-2.279, 1.908, 9.929], [-2.559, 13.352, 10.138], [2.228, 5.708, 10.142], [-2.571, 5.718, 10.167], [-3.682, 11.916, 10.663], [1.108, 4.279, 10.68], [-3.687, 4.294, 10.726], [-0.771, 10.049, 11.331], [-5.535, 10.034, 11.331], [-0.748, 2.409, 11.324], [-8.012, 7.118, 11.233], [1.585, 7.108, 11.233], [-3.214, 7.13, 11.254], [-6.058, 5.298, 11.808], [-6.043, 12.895, 11.827], [-1.249, 5.292, 11.812], [-0.166, 11.51, 12.392], [-4.887, 11.496, 12.354], [-0.138, 3.872, 12.369], [-4.64, 7.42, 12.753], [-4.642, 15.069, 12.729], [0.164, 7.461, 12.728], [-3.336, 8.869, 13.186], [-8.106, 8.928, 13.065], [1.533, 8.897, 13.042], [-1.782, 11.094, 13.788], [-6.324, 10.984, 13.906], [-1.66, 3.42, 13.817], [-4.018, 13.735, 13.784], [0.753, 6.113, 13.79], [-4.064, 6.004, 13.738], [-0.776, 8.438, 14.556], [-5.734, 8.173, 14.626], [-0.83, 0.717, 14.604], [-2.296, 9.537, 14.705], [-7.112, 9.459, 14.643], [2.466, 9.504, 14.641], [0.974, 16.883, 17.164], [2.844, 14.488, 17.176], [4.651, 12.242, 17.158], [6.447, 9.932, 17.194], [-1.072, 14.942, 17.066], [0.701, 12.726, 17.106], [2.496, 10.484, 17.241], [4.406, 7.891, 17.073], [-3.344, 13.277, 17.088], [-1.497, 11.044, 17.139], [5.076, 16.223, 17.134], [6.891, 13.882, 17.142], [-0.816, 19.266, 17.158], [1.2, 18.922, 19.208], [3.036, 16.589, 19.199], [4.89, 14.251, 19.228], [6.718, 11.889, 19.232], [-1.029, 17.156, 19.164], [0.827, 14.841, 19.206], [2.661, 12.488, 19.262], [4.514, 10.081, 19.203], [-3.185, 15.396, 19.128], [-1.372, 13.073, 19.212], [0.453, 10.694, 19.22], [2.329, 8.342, 19.17], [4.169, 6.028, 19.21], [1.015, 16.883, 21.303], [2.856, 14.535, 21.303], [4.697, 12.187, 21.303], [6.539, 9.84, 21.303], [-1.195, 15.122, 21.303], [0.646, 12.774, 21.303], [2.488, 10.426, 21.303], [4.329, 8.079, 21.303], [-3.405, 13.361, 21.303], [-1.563, 11.013, 21.303], [5.066, 16.296, 21.303], [6.907, 13.948, 21.303], [-0.827, 19.23, 21.303], [1.199, 18.937, 23.354], [3.04, 16.589, 23.354], [4.882, 14.242, 23.354], [6.723, 11.894, 23.354], [-1.011, 17.176, 23.354], [0.83, 14.828, 23.354], [2.672, 12.481, 23.354], [4.513, 10.133, 23.354], [-3.22, 15.415, 23.354], [-1.379, 13.068, 23.354], [0.462, 10.72, 23.354], [2.304, 8.372, 23.354], [4.145, 6.025, 23.354]]}, "structure_relaxed_by_DFT": {"cell_angstrom": [[4.788, 7.63, 0.0], [-9.575, 7.63, 0.0], [0.0, 0.0, 28.853]], "elements": ["Te", "Te", "Te", "O", "O", "O", "O", "O", "O", "O", "O", "O", "O", "O", "O", "Te", "Te", "Te", "Te", "Te", "Te", "O", "O", "O", "O", "O", "O", "O", "O", "O", "O", "O", "O", "Te", "Te", "Te", "Te", "Te", "Te", "O", "O", "O", "O", "O", "O", "O", "O", "O", "O", "O", "O", "Te", "Te", "Te", "Te", "Te", "Te", "O", "O", "O", "O", "O", "O", "O", "O", "O", "O", "O", "O", "Te", "Te", "Te", "Au", "Au", "Au", "Au", "Au", "Au", "Au", "Au", "Au", "Au", "Au", "Au", "Au", "Au", "Au", "Au", "Au", "Au", "Au", "Au", "Au", "Au", "Au", "Au", "Au", "Au", "Au", "Au", "Au", "Au", "Au", "Au", "Au", "Au", "Au", "Au", "Au", "Au", "Au", "Au", "Au", "Au", "Au", "Au", "Au", "Au", "Au", "Au", "Au", "Au", "Au", "Au"], "positions_angstrom": [[-2.52, 13.245, 5.5], [2.268, 5.615, 5.5], [-2.52, 5.615, 5.5], [-3.99, 12.123, 5.656], [0.797, 4.493, 5.656], [-3.99, 4.493, 5.656], [-0.762, 9.897, 6.436], [-5.55, 9.897, 6.436], [-0.762, 2.267, 6.436], [-7.94, 7.189, 6.24], [1.636, 7.189, 6.24], [-3.152, 7.189, 6.24], [-6.291, 5.097, 7.035], [-6.291, 12.727, 7.035], [-1.504, 5.097, 7.035], [-0.168, 11.277, 7.432], [-4.956, 11.277, 7.432], [-0.168, 3.647, 7.432], [-4.69, 7.7, 7.74], [-9.478, 7.7, 7.74], [0.097, 7.7, 7.74], [-3.539, 9.084, 8.291], [-8.326, 9.084, 8.291], [1.249, 9.084, 8.291], [-1.657, 10.963, 8.88], [-6.445, 10.963, 8.88], [-1.657, 3.333, 8.88], [-4.062, 13.876, 8.774], [0.726, 6.246, 8.774], [-4.062, 6.246, 8.774], [-1.153, 8.119, 9.389], [-5.94, 8.119, 9.389], [3.635, 8.119, 9.389], [-2.279, 9.538, 9.929], [-7.066, 9.538, 9.929], [-2.279, 1.908, 9.929], [-2.555, 13.337, 10.121], [2.236, 5.695, 10.113], [-2.556, 5.706, 10.136], [-3.673, 11.913, 10.672], [1.118, 4.276, 10.663], [-3.666, 4.288, 10.703], [-0.746, 10.046, 11.299], [-5.528, 10.035, 11.316], [-0.737, 2.414, 11.303], [-7.983, 7.101, 11.216], [1.614, 7.096, 11.201], [-3.181, 7.111, 11.229], [-6.038, 5.283, 11.757], [-6.047, 12.883, 11.79], [-1.236, 5.286, 11.765], [-0.162, 11.503, 12.359], [-4.909, 11.495, 12.342], [-0.139, 3.876, 12.343], [-4.632, 7.428, 12.695], [-4.646, 15.081, 12.676], [0.173, 7.469, 12.663], [-3.343, 8.884, 13.112], [-8.125, 8.943, 12.988], [1.527, 8.906, 12.967], [-1.786, 11.082, 13.694], [-6.41, 10.994, 13.835], [-1.694, 3.437, 13.737], [-4.032, 13.789, 13.774], [0.751, 6.149, 13.748], [-4.066, 6.058, 13.73], [-0.781, 8.472, 14.443], [-5.746, 8.24, 14.513], [-0.837, 0.778, 14.491], [-2.301, 9.539, 14.617], [-7.156, 9.46, 14.569], [2.447, 9.522, 14.557], [0.989, 16.878, 17.175], [2.85, 14.484, 17.141], [4.663, 12.227, 17.112], [6.481, 9.925, 17.183], [-1.087, 14.967, 17.086], [0.687, 12.728, 17.065], [2.493, 10.473, 17.193], [4.387, 7.956, 17.105], [-3.357, 13.303, 17.064], [-1.524, 11.025, 17.12], [5.061, 16.253, 17.183], [6.899, 13.907, 17.109], [-0.816, 19.258, 17.132], [1.198, 18.933, 19.185], [3.041, 16.575, 19.188], [4.896, 14.231, 19.187], [6.721, 11.902, 19.192], [-1.017, 17.155, 19.152], [0.841, 14.811, 19.178], [2.668, 12.477, 19.205], [4.519, 10.096, 19.173], [-3.173, 15.384, 19.117], [-1.37, 13.049, 19.177], [0.457, 10.705, 19.188], [2.34, 8.335, 19.157], [4.173, 6.015, 19.175], [1.026, 16.872, 21.233], [2.867, 14.524, 21.233], [4.708, 12.177, 21.233], [6.55, 9.829, 21.233], [-1.184, 15.111, 21.233], [0.657, 12.764, 21.233], [2.499, 10.416, 21.233], [4.34, 8.068, 21.233], [-3.394, 13.351, 21.233], [-1.552, 11.003, 21.233], [5.077, 16.285, 21.233], [6.918, 13.938, 21.233], [-0.816, 19.22, 21.233], [1.21, 18.926, 23.283], [3.051, 16.579, 23.283], [4.893, 14.231, 23.283], [6.734, 11.883, 23.283], [-1.0, 17.166, 23.283], [0.842, 14.818, 23.283], [2.683, 12.47, 23.283], [4.524, 10.123, 23.283], [-3.21, 15.405, 23.283], [-1.368, 13.057, 23.283], [0.473, 10.71, 23.283], [2.315, 8.362, 23.283], [4.156, 6.014, 23.283]]}, "run_times": ["search of a film's placings with PET-MAD (124 atoms): 191 s on 16 vCPUs (AMD EPYC).", "r²SCAN+rVV10 relaxation of a slab, 5 runs (52 to 124 atoms): 94 to 256 s each on 16 vCPUs (AMD EPYC, Intel Xeon).", "r²SCAN+rVV10 levels of a slab (124 atoms): 99 s on 16 vCPUs (AMD EPYC)."]}